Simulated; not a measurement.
{"property": "capture of carriers at a defect's level", "host": "α-Al₂O₃", "formula": "Al2O3", "space_group": "R-3c", "defect": "Cl on a site of O next to Si on a site of Al", "symbol": "Cl_O–Si_Al", "level": "(+2/+1)", "method": "Every value is calculated by DFT, and not measured, in our plane-wave PAW DFT code. Each is under its method's name: the screened hybrid HSE06; DD-r²SCAN, which is r²SCAN with a share of 1/ε∞ = 0.322 of unscreened exact exchange; the middle-range hybrid HISS; or plain r²SCAN, whose gap is too narrow. The cell has 190 sites, on r²SCAN's lattice, with one mean-value k-point and smooth cutoffs centred on 510 eV (HSE06 and HISS) and 540 eV (DD-r²SCAN and r²SCAN). Each charge's start came from a search of many sites, shapes and spins in r²SCAN and HSE06, on an earlier build. HSE06 relaxed those starts. To find two states that a downhill path joins, one charge's structure is then given the other charge and relaxed. Each method relaxed both states at those spins, and followed each along the line through the minima, with closed shells kept unpolarised. Lower electronic states were searched for at both minima's structures, and not at the other points. The points take a looser SCF tolerance than the default, which moved a test's energy by under 0.2 meV. Where the carrier leaves its orbital on the defect, the difference of the two curves is extended as a straight line. Levels have Kumagai and Oba's correction (Phys. Rev. B 89, 195205), and count from that method's own band edges. The ions beyond the cell are added, as a second vibration that a point charge displaces, to the relaxation energies, Huang–Rhys factors, light, barriers and cross-sections. Cross-sections follow Alkauskas, Yan and Van de Walle (Phys. Rev. B 90, 075202), on each method's anharmonic curves. All take HSE06's electron–phonon coupling with the bands within 26 meV of the edge, uncorrected for the cell's charge, and a point charge's Sommerfeld factor at HSE06's harmonic mean mass. That analysis is by our own code. There is no spin–orbit coupling, dispersion term, vibrational entropy or narrowing of the gap by vibrations.", "lab_check": {"result": "This kind missed most of the marks that were set before it was compared with measurements. Only its levels passed. The figures are HSE06's, mostly for Si, Ge and GaN, and no gate oxide or silicon nitride was checked.", "levels": "Passed in HSE06 and DD-r²SCAN, and missed in the other two. 55 of 57 were found, and missed by 0.13 eV on average (10% of the gap), and by up to 0.67. DD-r²SCAN's missed by 0.13, HISS's by 0.18 and r²SCAN's by 0.28. Differences within a host missed by 0.14 eV, which is 90% of their mean size, though those over 0.2 eV had the right sign in 93% of pairs. The only three in oxides (Ga₂O₃ and ZnO) were all about 0.4 eV too shallow (34 to 71% of their depth). HSE06's gaps of GaN and AlN are 8% too narrow, and the other hybrids' 5 to 16% too wide. Oxides' gaps may be further off.", "relaxation_energies": "Missed. 20 were too large by 0.17 eV on average (53% of the measured mean), as an offset and not a factor, and the other hybrids' were larger still. In GaN about 0.07 eV of that comes from how the measured ones are defined. Changes within a host were good to 28%, and those over 0.1 eV had the right sign in 96% of pairs. Ten phonon energies were 37% too low, largely as they leave out the ions beyond the cell.", "light": "Missed. All 16 energies were too low, by 0.45 eV on average (17%; DD-r²SCAN's missed by 12% and HISS's by 11%) and by up to 1.3 in ZnO, though changes over 0.2 eV within a host all had the right sign. Ten widths in GaN were within 11% on average, but their order was unreliable.", "cross_sections": "Missed badly. 30 of 44 got a value. The 16 that release under three times their relaxation energy were off by a median factor of 10, and by up to 10⁵. The other 14 were off by a median factor of about 6,000, and by up to 10¹⁰ or more, nearly all too low, as were all 7 at attractive centres.", "barriers": "Missed. The cross-sections' own had a value for only 11, which missed by 0.02 eV on average, or as much as their size. Of the 16 classical barriers on the curves, 8 were under 0.1 eV, and the rest were 0.12 to 2.3 eV. So a high barrier or a small cross-section here doesn't show that the real capture is slow."}, "known_error": "A random sample, of 69 levels of 25 defects, was repeated in HSE06 in a cell about twice as large, at one k-point. In gaps over 2 eV the levels moved by 0.3% of the gap on average, the relaxation energies by 1.5% of their mean and the barriers by 5% of theirs. In narrower gaps those were 1.3%, 7% and 27%, the last mostly in a few cases. Cross-sections typically moved under twofold, but at worst by over 10⁵ (in Ge). By the later, fuller set of those repeats, about one in nine distances between the minima, and one in seven Huang–Rhys factors, moved by 10% or more. Searching 26 crossings in all coordinates changed their barriers by about 20% of their mean, and lowered 5 by over 0.1 eV. In a small cell, VASP's HSE06 repeated 172 sums of the two relaxation energies to 0.3% of their mean in the wider gaps, and to 0.5% in the narrower. In one more it ended in another electronic state, and was 55% higher. A barrier that rests on an extended curve is rough. Searching 61 defects again, with three times the random moves, found a lower state at 7 of their 183 stable charges (4%).", "definitions": "Q is the mass-weighted distance along the straight line from the higher charge's minimum (x = 0) to the lower's (x = 1). A charge's relaxation energy is its energy at the other's structure above its own minimum. Its phonon energy is from the cell's curvature along Q about that minimum, and its Huang–Rhys factor counts the phonons in its relaxation. A barrier on the curves is the least classical energy at which the two states meet, with the carrier at its band's edge. Tunnelling or a crossing off the line can make a real activation energy far lower, and a repulsive centre's field adds to it. Marcus's is (released − λ)²/4λ, for the mean relaxation energy λ, where the two are within twofold. A capture is inverted if it releases more than the final charge's relaxation energy. Light's energies are vertical ones, between the level and that band's edge. They're given where they lie in the gap and both charges keep the carrier on the defect, and don't show that it glows. A width is at half height, for a Gaussian. It takes one vibration along the line for all those in the cell, and so is narrower than they would give wherever soft and stiff ones both take part. A cross-section is for direct capture by many phonons alone, into one final structure, and is the coefficient over √(3kT/m), with the density-of-states mass. It leaves out capture through excited or hydrogen-like states, other vibrations, Auger capture and light, so a real one can be far larger. The carrier is taken to be in its band, though many oxides trap holes by themselves. A host's atom between the sites, with an empty site beside it, has sometimes just swung aside by about 1 Å, with its bonds whole. A small v is a vacancy.", "notes_with_values_in_HSE06_unless_they_name_another_method": ["Some of these results are doubtful; see the notes after them."], "band_gap_eV": {"HSE06": 8.11, "DD-r²SCAN": 10.15, "HISS": 9.45, "r²SCAN": 7.15}, "level_above_valence_band_eV": {"HSE06": 6.36, "DD-r²SCAN": 7.33, "HISS": 7.03, "r²SCAN": 5.46}, "distance_between_the_minima_u½Å": {"HSE06": 3.13, "DD-r²SCAN": 3.44, "HISS": 3.38, "r²SCAN": 3.09}, "longest_move_of_an_atom_Å": {"HSE06": 0.35, "DD-r²SCAN": 0.39, "HISS": 0.38, "r²SCAN": 0.34}, "part_of_each_relaxation_energy_from_ions_beyond_the_cell_eV": 0.39, "states": [{"charge": 2, "net_spin_μB": 0, "structure_in_HSE06": "One Si lies on a 6-fold site of Al, with 5 O at 1.67 to 1.93 Å and 1 Cl at 2.24 Å. One Cl lies on a 4-fold site of O, with 3 Al at 2.14 to 2.27 Å, 1 Si at 2.24 Å and 8 O at 2.61 to 2.74 Å. Those two atoms are 2.24 Å apart. Only an atom's twelve nearest neighbours are counted, and others may be as near as the last.", "relaxation_energy_eV": {"HSE06": 2.24, "DD-r²SCAN": 2.38, "HISS": 2.4, "r²SCAN": 2.16}, "phonon_energy_meV": {"HSE06": 54, "DD-r²SCAN": 53, "HISS": 54, "r²SCAN": 53}, "Huang_Rhys_factor": {"HSE06": 38.0, "DD-r²SCAN": 41.0, "HISS": 41.0, "r²SCAN": 37.0}}, {"charge": 1, "net_spin_μB": 1, "structure_in_HSE06": "One Si lies 0.41 Å from a 6-fold site of Al, with 3 O at 1.68 to 1.72 Å and 1 Cl at 2.38 Å. One Cl lies on a 4-fold site of O, with 3 Al at 2.12 to 2.23 Å, 1 Si at 2.38 Å and 4 O at 2.69 to 2.73 Å. Those two atoms are 2.38 Å apart.", "relaxation_is_a_rough_one_from_an_extended_curve_in": "HSE06 and r²SCAN", "relaxation_energy_eV": {"HSE06": 1.95, "DD-r²SCAN": 2.21, "HISS": 2.15, "r²SCAN": 1.89}, "phonon_energy_meV": {"HSE06": 40, "DD-r²SCAN": 40, "HISS": 40, "r²SCAN": 40}, "Huang_Rhys_factor": {"HSE06": 43.0, "DD-r²SCAN": 49.0, "HISS": 47.0, "r²SCAN": 41.0}}], "electron_capture": {"reaction": "Cl_O–Si_Al(+2) + e⁻ → Cl_O–Si_Al(+1)", "centre": "attractive", "energy_released_eV": {"HSE06": 1.76, "DD-r²SCAN": 2.82, "HISS": 2.41, "r²SCAN": 1.69}, "barrier_rests_on_an_extended_curve_in": "HSE06, DD-r²SCAN, HISS and r²SCAN", "barrier_on_the_curves_eV": {"HSE06": 0.01, "DD-r²SCAN": 0.04, "HISS": 0.0, "r²SCAN": 0.01}, "Marcus's_barrier_eV": {"HSE06": 0.01, "DD-r²SCAN": 0.03, "HISS": 0.0, "r²SCAN": 0.01}, "emitted_light_eV": {"DD-r²SCAN": 0.61, "HISS": 0.26}, "absorbed_light_that_frees_the_carrier_eV": {"HSE06": 4.0, "DD-r²SCAN": 5.2, "HISS": 4.81, "r²SCAN": 3.86}, "doubts_on_the_cross_section": "A value over 1.1e-13 cm² passes what s-wave scattering allows at 300 K, so it only shows that the capture is very fast.", "direct_multiphonon_cross_section_at_300_K_cm²": {"HSE06": 6.3e-13, "DD-r²SCAN": 3e-13, "HISS": 7.4e-13, "r²SCAN": 6.1e-13}, "its_range_among_the_hybrids_in_decades": 0.4, "in_HSE06": {"coupling_eV_per_u½Å": 0.061, "coupling_taken_at": "Cl_O–Si_Al(+1)", "Sommerfeld_factor_at_300_K": 20.0, "coefficient_at_300_K_cm³_per_s": 1.2e-05, "cross_section_cm²": {"150 K": 1.3e-12, "450 K": 3.9e-13}, "its_activation_energy_near_300_K_eV": -0.03}}, "hole_capture": {"reaction": "Cl_O–Si_Al(+1) + h⁺ → Cl_O–Si_Al(+2)", "centre": "repulsive", "energy_released_eV": {"HSE06": 6.36, "DD-r²SCAN": 7.33, "HISS": 7.03, "r²SCAN": 5.46}, "barrier_on_the_curves_eV": {"HSE06": "over 2.5", "DD-r²SCAN": "over 2.5", "HISS": "over 2.5", "r²SCAN": "over 2.5"}, "Marcus's_barrier_eV": {"HSE06": 2.17, "DD-r²SCAN": "over 2.5", "HISS": 2.49, "r²SCAN": 1.45}, "emitted_light_eV": {"HSE06": 4.11, "DD-r²SCAN": 4.95, "HISS": 4.63, "r²SCAN": 3.3}, "its_width_at_0_K_eV": {"HSE06": 0.71, "DD-r²SCAN": 0.69, "HISS": 0.7, "r²SCAN": 0.7}, "absorbed_light_that_frees_the_carrier_eV": {"DD-r²SCAN": 9.54, "HISS": 9.18}, "direct_multiphonon_cross_section_at_300_K_cm²": {"HSE06": "under 1e-24", "DD-r²SCAN": "under 1e-24", "HISS": "under 1e-24", "r²SCAN": "under 1e-24"}, "in_HSE06": {"coupling_eV_per_u½Å": 0.076, "coupling_taken_at": "Cl_O–Si_Al(+1)", "Sommerfeld_factor_at_300_K": 0.0013}}, "agreement_between_methods": {"the_level_lies": {"in the gap's upper half": "HSE06, DD-r²SCAN, HISS and r²SCAN"}, "the_lower_barrier_on_the_curves_is": {"the electron's": "HSE06, DD-r²SCAN, HISS and r²SCAN"}, "the_electron's_capture_is": {"not inverted": "HSE06 and r²SCAN", "inverted": "DD-r²SCAN and HISS"}, "the_hole's_capture_is": {"inverted": "HSE06, DD-r²SCAN, HISS and r²SCAN"}, "range_of_λ_among_the_hybrids_as_percent_of_its_mean": 9}, "atoms_in_HSE06": {"orbital_that_takes_the_carrier": "By Löwdin's projections at x = 0.5 and one k-point, which can make like atoms differ, it has 54% on Si1 (mostly s), 7% on O4 (mostly p), 6% on Cl1 (mostly p) and 6% on O5 (mostly p), and 1% on the half of the atoms that is furthest from the defect.", "bonds_and_near_distances_that_change_most_Å_from_+2_to_+1": ["O4–Si1 1.850 → 2.424", "O5–Si1 1.926 → 2.466", "Al3–O4 2.131 → 1.935", "Al5–O3 2.133 → 1.983", "Si1–Cl1 2.237 → 2.379", "O4–Al4 1.930 → 1.797"], "columns": "atom | place at x = 0, in Å from the defect's middle | move to x = 1, in Å | moments at x = 0 and 1, in μB | Bader charges likewise", "nearest_atoms": ["Si1 | 0.42 0.76 0.70 | -0.05 -0.08 0.33 | 0.00 0.43 | 3.28 2.54", "Cl1 | -0.42 -0.76 -0.70 | 0.01 0.01 0.00 | 0.00 0.13 | -0.91 -0.94", "O1 | 1.13 2.07 1.47 | 0.00 0.01 0.12 | 0.00 0.06 | -1.72 -1.74", "O2 | 1.22 -0.63 1.43 | 0.03 -0.07 0.14 | 0.00 0.05 | -1.70 -1.73", "O3 | -1.16 0.57 1.46 | -0.08 -0.04 0.15 | 0.00 0.05 | -1.69 -1.72", "O4 | -0.30 1.85 -0.61 | -0.04 0.16 -0.25 | 0.00 0.08 | -1.70 -1.68", "O5 | 1.78 0.64 -0.65 | 0.17 -0.03 -0.20 | 0.00 0.06 | -1.69 -1.68", "Al1 | -2.31 -0.81 0.29 | 0.01 -0.01 -0.01 | 0.00 0.01 | 2.57 2.57", "Al2 | 0.51 -2.42 -1.70 | -0.02 0.04 -0.01 | 0.00 0.01 | 2.57 2.57", "Al3 | 0.48 0.68 -2.21 | 0.01 0.08 0.13 | 0.00 0.02 | 2.58 2.58", "Al4 | -1.99 1.99 -1.52 | 0.00 0.02 -0.04 | 0.00 0.01 | 2.59 2.59", "Al5 | -2.00 -0.76 2.89 | -0.01 0.01 0.02 | 0.00 0.01 | 2.59 2.59"]}, "curves_in_HSE06": {"columns": "x | Q in u½Å | the cell's energy in eV above its own minimum, of Cl_O–Si_Al(+2) | of Cl_O–Si_Al(+1). Brackets mark a point that the curve leaves out, as one charge's electrons are changing their state there or before it, and a dash one that wasn't obtained.", "points": ["-0.67 | -2.10 | 2.658 | –", "-0.53 | -1.66 | 1.449 | –", "-0.38 | -1.18 | 0.639 | (2.176)", "-0.24 | -0.74 | 0.222 | (1.753)", "0.00 | 0.00 | 0.000 | (1.374)", "0.25 | 0.78 | 0.173 | 0.901", "0.50 | 1.56 | 0.590 | 0.434", "0.75 | 2.34 | 1.161 | 0.113", "1.00 | 3.13 | 1.848 | 0.000", "1.28 | 4.00 | 2.745 | 0.148", "1.56 | 4.88 | 3.793 | 0.603", "1.85 | 5.79 | 5.053 | 1.401", "2.16 | 6.75 | 6.594 | 2.599"]}, "host_crystal": {"primitive_cell_Å": ["-4.7596 0.0000 0.0000", "2.3798 -4.1219 0.0000", "-2.3798 1.3740 4.3321"], "supercell_matrix": [[-2, -3, -1], [0, 2, -1], [3, 0, -1]], "nearest_image_Å": 12.7, "means_over_directions_in_r²SCAN": {"optical_permittivity": 3.1, "static_permittivity": 10.1, "mean_longitudinal_optical_phonon_meV": 108}, "masses_of_one_band_and_valley_in_HSE06": {"electron": {"density_of_states": 0.38, "harmonic_mean": 0.38}, "hole": {"density_of_states": 2.1, "harmonic_mean": 0.9}}}, "notes_on_the_results": {"notes_with_values_in_HSE06_unless_they_name_another_method": ["This Cl_O–Si_Al(+2) lies 0.20 eV above the lowest that was found at that charge, and so is metastable. The level between the two charges' lowest states is at 6.56 eV from the valence band's edge.", "Cl_O–Si_Al(+1) is never the lowest charge (a negative U), by at least 0.48 eV: +2 and 0 are equal at 6.08 eV from the valence band's edge.", "In the search for starts this pair at +2 lay above its separated parts at every Fermi level, so there it isn't bound, and would last only while they can't move.", "In DD-r²SCAN and HISS the curves leave out one or more points at or between the minima, from where the energy or slope breaks from their trend, so barriers beyond that are less sure."]}, "run_times": ["HSE06 relaxation and search for lower electronic states in our DFT code, 4 runs (190 atoms): 17 to 29 s each on one H100.", "HSE06 in our DFT code: both charges' relaxations, the points of both curves, and the searches for lower electronic states (190 atoms): 194 s on one H100.", "HSE06 relaxation of the perfect supercell, and band edges in the primitive cell, in our DFT code (190 atoms): 22 s on one H200.", "HSE06 electron–phonon couplings with the band edges in our DFT code (190 atoms): 122 s on one H100.", "DD-r²SCAN in our DFT code: both charges' relaxations, the points of both curves, and the searches for lower electronic states (190 atoms): 226 s on one H100.", "DD-r²SCAN relaxation of the perfect supercell, and band edges in the primitive cell, in our DFT code (190 atoms): 14 s on one H200.", "HISS in our DFT code: both charges' relaxations, the points of both curves, and the searches for lower electronic states (190 atoms): 236 s on one H100.", "HISS relaxation of the perfect supercell, and band edges in the primitive cell, in our DFT code (190 atoms): 28 s on one H200.", "r²SCAN in our DFT code: both charges' relaxations, the points of both curves, and the searches for lower electronic states (190 atoms): 516 s on 32 vCPUs (Intel Xeon 6975P-C).", "r²SCAN relaxation of the perfect supercell, and band edges in the primitive cell, in our DFT code (190 atoms): 12 s on 32 vCPUs (AMD EPYC)."]}